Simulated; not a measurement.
{"formula": "K2Pb(SeO3)2", "space_group": "R-3m", "property": "band gap", "method": {"name": "HSE06, without phonons or spin–orbit coupling, but for the values that name the coupling", "program": "dft", "known_error": "In our tests on 56 compounds of Tl, Pb or Bi, HSE06 without spin–orbit coupling missed the measured gap by 0.5 eV on average, and was usually too wide."}, "notes": ["HSE06's band edges were sought on its k-mesh, at points where the ground state's bands lie at or near their edges, and where its own levels pointed to a narrower gap. So a place that symmetry doesn't fix is usually taken from those bands, and is only rough.", "The change that spin–orbit coupling makes to the gap is from HSE06 made self-consistent with it.", "In our tests on 16 gaps under 4 eV, HSE06 with the coupling was 0.2 eV narrower than measured on average, and it can be 1 eV narrower in an ionic crystal.", "Coordinates of k are in the reciprocal axes of the conventional cell."], "values": {"band_gap_eV": 4.4, "gap_type": "indirect", "valence_top_at": "near k = (0.29, 0.41, 0.55)", "conduction_bottom_at": "zone-boundary point k = (0, 0, 1.5)", "least_direct_gap_eV": 4.82, "least_direct_gap_at": "zone-boundary point k = (0.5, 0, 0.5)", "band_gap_with_spin_orbit_eV": 4.03, "least_direct_gap_with_spin_orbit_eV": 4.43}, "structure": {"cell": {"a": 5.873, "c": 19.876}, "sites": [["K", "6c", 0, 0, 0.1961], ["Pb", "3a", 0, 0, 0], ["Se", "6c", 0, 0, 0.3863], ["O", "18h", 0.1519, 0.8481, 0.5784]], "relaxed_in": "r²SCAN", "starting_structure": "a calculated one, made by putting other elements into a structure from the Materials Project or the Crystallography Open Database and relaxing it with the learned potential PET-OMat"}, "ground_state": {"method": "r²SCAN", "program": "dft", "energy_above_hull_meV_per_atom": 19, "band_gap_eV": 3.64, "band_gap_with_spin_orbit_eV": 3.29, "magnetic_order": "none"}, "run_times": {"this_property": ["HSE06 single point with band energies, 2 runs (11 atoms, 25 k-points): 14 s (bands at 3 k-points) and 19 s (bands at 6 k-points) on 16 vCPUs (Intel Xeon).", "HSE06+SOC single point with band energies (11 atoms, 25 k-points, bands at 3 k-points): 1.8 min on 16 vCPUs (Intel Xeon).", "Together these used 38 vCPU-minutes."]}}